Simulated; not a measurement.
{"formula": "NaPdZr2F11", "space_group": "C2/m", "property": "band gap", "method": {"name": "HSE06, without phonons or spin–orbit coupling", "program": "dft", "known_error": "In our one test on a magnet of a 4d or 5d metal HSE06's gap was about 2 eV wider than the measured one, and in 44 magnetic insulators of 3d metals it missed by 0.7 eV on average."}, "notes": ["Whether the gap is direct is judged in the zone of the magnetic cell, which is twice as large as the crystal's primitive cell and folds its bands.", "Excitations within a partly filled d shell can absorb light far below this gap.", "The remaining notes are on the crystal's structure and ground state.", "r²SCAN can choose the wrong magnetic order, or give one to a crystal that really has none."], "structure": {"cell": {"a": 9.29, "b": 6.86, "c": 7.857, "beta": 116.05}, "sites": [["Na", "2a", 0, 0, 0], ["Pd", "2c", 0, 0, 0.5], ["Zr", "4i", 0.4995, 0, 0.2308], ["F", "2d", 0, 0.5, 0.5], ["F", "4g", 0, 0.3316, 0], ["F", "4i", 0.2589, 0, 0.652], ["F", "4i", 0.265, 0, 0.1072], ["F", "8j", 0.0097, 0.2098, 0.2995]], "relaxed_in": "r²SCAN", "starting_structure": "a measured one from the Crystallography Open Database"}, "values": {"band_gap_eV": 4.45, "gap_type": "indirect, but nearly direct", "least_direct_gap_eV": 4.46}, "ground_state": {"method": "r²SCAN", "program": "dft", "energy_above_hull_meV_per_atom": 12, "band_gap_eV": 2.63, "magnetic_order": "antiferromagnetic"}, "run_times": {"this_property": ["HSE06 single point with band energies (30 atoms, 20 k-points, bands at 7 k-points, spin-polarised): 1.7 min on 16 vCPUs (AMD EPYC)."]}}